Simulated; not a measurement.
{"formula": "Ca5Al2Sb6", "space_group": "Pbam", "property": "point defect", "of": {"defect": "interstitial H"}, "method": {"name": "DD-RSH-CAM supercell at one k-point, with the atoms held where r²SCAN+rVV10 left them after a search in PBEsol, and corrected for its size", "program": "Our DFT code for the hybrid's energies, with VASP 6.6.1 for the search and the defect's orbitals, our DFT code for the band gap and the permittivities, and pydefect 0.10.1 for the correction", "known_error": "Hydrogen's levels were 0.13 eV from measured ones on average in eight semiconductors. Those checks against measurement, and any on this hybrid's levels in the notes, took its energies from VASP, and weren't repeated with our DFT code's, which are used here."}, "notes": ["Those differ slightly, which adds to the error of any difference between the runs, and can by itself fail a check.", "Charges from +1 to −1 were calculated, in a supercell of 78 atoms whose images lie 12.0 Å apart. There, at one mean-value k-point, away from Γ, VASP relaxed twelve defect structures with PBEsol, and then, with r²SCAN+rVV10, the best at each charge that the defect held. A relaxation stops, often at its first step in the second functional, once it is predicted to gain under 4 meV more in the first or 8 meV in the second, and that gain is counted. One that runs out of steps may have up to 50 meV left. The size correction (after Kumagai and Oba) uses a static permittivity of 15.3 to 18.9 by axis, from our DFT code's perturbation theory with r²SCAN. That functional gives this crystal a direct gap of only 0.39 eV, so the permittivity is a rough one, from a coarse k-mesh that avoids the points of high symmetry.", "Only its likeliest places were calculated, so a lower one may have been missed. Only the nearest neighbours are listed, so longer bonds may be left out."], "caution": "The crystal's structure or ground state is in some doubt; see the notes after the results.", "values": {"host_band_gap_eV": 0.62, "stable_charges": [1, -1], "transition_levels": [{"charges": "+1/-1", "above_valence_band_eV": 0.13, "below_conduction_band_eV": 0.49}]}, "structure": {"cell": {"a": 12.033, "b": 14.018, "c": 4.456}, "sites": [["Ca", "2a", 0, 0, 0], ["Ca", "4g", 0.0922, 0.2477, 0], ["Ca", "4g", 0.1742, 0.513, 0], ["Al", "4h", 0.169, 0.7117, 0.5], ["Sb", "4g", 0.1612, 0.8212, 0], ["Sb", "4h", 0.0241, 0.4002, 0.5], ["Sb", "4h", 0.1562, 0.0939, 0.5]], "relaxed_in": "r²SCAN+rVV10", "starting_structure": "a calculated one from the Materials Project"}, "ground_state": {"method": "r²SCAN+rVV10", "program": "our DFT code", "energy_above_hull_meV_per_atom": 0, "magnetic_order": "none"}, "notes_on_the_results": {"notes": ["VASP then ran DD-RSH-CAM on three of the defect's structures and on the perfect cell, with the atoms held. Those are the states that were stable in r²SCAN or might become so, and the hybrid hasn't tested any other charge. The valence-band top is the perfect cell's highest level, moved by r²SCAN's step from its k-point to the true top, and the gap of 0.6 eV is DD-RSH-CAM's by our DFT code. These values leave out spin–orbit coupling, which narrows the ground state's gap by 0.06 eV. DD-RSH-CAM's share of exact exchange falls from 100% at short range to 8% at long range, which is the inverse of the crystal's electronic permittivity, and is half way between at 0.4 Å. Our DFT code then ran each of VASP's DD-RSH-CAM supercells again, with its own PAW files, starting from VASP's spins, and sought no other spin. The hybrid's energies and forces, the potentials for its size corrections and the perfect cell's levels are all our DFT code's. VASP's runs give only the shapes and heights of the defect's orbitals, which decide whether a state counts, and the atoms' shares of the spin.", "As the Fermi level rises through the gap, the defect's charge goes from +1 to −1. (+1/−1) lies 0.13 eV above the valence-band top and 0.49 eV below the conduction-band bottom. It takes more than one electron at once (negative U), and there the charge 0 lies 0.11 eV higher by a hydrogen-like estimate.", "Counting from the valence-band top, the study from r²SCAN+rVV10's energies, in HSE06's gap of 0.6 eV, has (+1/−1) at 0.08 eV. That puts (+1/−1) 0.55 eV below HSE06's conduction-band bottom.", "At a charge of +1, it has 1 Sb at 1.78 Å. At a charge of −1, it has 1 Al at 1.87 Å and 1 Sb at 2.20 Å.", "The remaining notes are on the crystal's structure and ground state.", "The ground state's band edges weren't searched for again with spin–orbit coupling, so its gap with that may be too wide.", "In r²SCAN+rVV10, a gap as narrow as this crystal's is often half the real one, or less."]}, "run_times": {"this_property": ["Our DFT code, r²SCAN DFPT permittivity and Born charges with their ground state (26 atoms, 81 k-points, 216-point k-mesh for the density and further k-points of its own for the field's response): 3.6 min on 16 vCPUs (AMD EPYC).", "Our DFT code, RPA@r²SCAN dielectric matrix at one q-point with its ground state (26 atoms, 2 k-points, 3,135 empty bands, 100 eV screening cutoff): 4.3 min on 16 vCPUs (Intel Xeon).", "Our DFT code, DD-RSH-CAM single point (26 atoms, 12 k-points): 3.6 min on 32 vCPUs (Intel Xeon).", "Our DFT code, DD-RSH-CAM's screened stand-in single point with band energies (26 atoms, 12 k-points, bands at 3 k-points): 5.0 min on 32 vCPUs (Intel Xeon).", "Our DFT code, r²SCAN single point, 2 runs (26 atoms): 22 s (12 k-points) and 56 s (81 k-points) on 4 vCPUs (Intel Xeon).", "Our DFT code, r²SCAN single point with band energies (26 atoms, 40 k-points, bands at 71 k-points): 4 s on one H100 GPU.", "Our DFT code, r²SCAN single point with band energies, 2 runs (26 atoms, 40 k-points): 28 s (bands at 12 k-points) and 73 s (bands at 7 k-points) on 4 vCPUs.", "Our DFT code, HSE06 single point with band energies (26 atoms, 12 k-points, bands at 2 k-points): 4.8 min on 32 vCPUs (Intel Xeon).", "Our DFT code, r²SCAN single point with band energies (26 atoms, 32 k-points, bands at 4 k-points): 11 s on 16 vCPUs (Intel Xeon).", "Our DFT code, r²SCAN DFPT permittivity and Born charges with their ground state (26 atoms, 12 k-points): 5.2 min on 16 vCPUs (AMD EPYC).", "Our DFT code, r²SCAN DFPT Γ-point phonons with their ground state (26 atoms, 12 k-points): 36 min on 16 vCPUs (Intel Xeon).", "pydefect, finite-size charge corrections, 16 runs: 2 to 4 s each on 4 vCPUs, summing to 38 s.", "Our DFT code, DD-RSH-CAM single point of a supercell, 4 runs (1 k-point): from 6.1 min (79 atoms) to 28 min (78 atoms) on 4 vCPUs (Intel Xeon), summing to 71 min.", "Its runs, timed or not, include those on the perfect crystal, and the semilocal search for the defect's structures."]}}